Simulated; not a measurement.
{"formula": "GdSi", "space_group": "Pnma", "property": "relaxed structure and ground state", "method": {"name": "r²SCAN+D4", "program": "dft", "in_general": "The crystal is relaxed with density functional theory in a plane-wave PAW code, using r²SCAN+D4, with spin. That is r²SCAN, a meta-GGA functional, with the D4 correction for dispersion forces. DFT starts from a learned potential's guess (PET-MAD or PET-OMat) where that lies near the starting structure, and from the starting structure too where the guess goes far. A few collinear magnetic orders are tried wherever a moment survives, and the relaxation keeps the starting symmetry unless such an order lowers it. All this is at 0 K, for perfectly ordered crystals, without zero-point energy, spin–orbit coupling or a Hubbard U. D4 adds an attraction between pairs of atoms, whose strength goes by their elements, their numbers of neighbours and their estimated charges, and a term for triples. For many elements the pairs' strength can change abruptly with the number of neighbours, which put steps of up to 40 meV per atom in the energies of their measured crystals as we scaled the cells. Such steps turned up with Be, Na, Mg, K, Ca, Cr, Mn, Fe, Co, Ni, Rb, Sr, Tc, Ru, Pd, In, Sn, Cs, Ba, Eu, Re, Os, Tl and Pb, though seldom with some of them. Smaller ones, of up to about 7 meV per atom, also turned up with some of the other elements, most often Mo and W."}, "structure": {"cell": {"a": 7.934, "b": 3.86, "c": 5.767}, "sites": [["Gd", "4c", 0.1775, 0.25, 0.1129], ["Si", "4c", 0.0362, 0.25, 0.6217]], "relaxed_in": "r²SCAN+D4", "starting_structure": "a measured one from the Crystallography Open Database", "before_relaxation": {"space_group": "Pnma", "cell": {"a": 7.973, "b": 3.858, "c": 5.753}, "sites": [["Gd", "4c", 0.1791, 0.25, 0.1143], ["Si", "4c", 0.0371, 0.25, 0.6269]]}}, "values": {"volume_Å3_per_atom": 22.08, "density_g_per_cm3": 6.97, "formation_energy_eV_per_atom": -0.859, "band_gap_eV": 0.0, "magnetic_order": "antiferromagnetic", "net_spin_moment_μB_per_formula_unit": 0.0, "largest_atomic_spin_moment_μB": 7.2}, "measured": ["Measured at an unlisted temperature: a = 7.973 Å, b = 3.858 Å and c = 5.753 Å (Nagaki and Simon, Acta Crystallographica C, 1990; COD 9007791). The relaxed volume is 0.2% smaller. In the measured cell, the relaxed fractional coordinates put every atom within 0.04 Å of its measured place."], "notes_on_the_results": {"notes": ["Relaxed GdSi: space group Pnma, 8 atoms in the primitive cell, 22.08 Å³ per atom, 6.97 g/cm³", "Neighbours: Gd has 7 Si at 2.98 to 3.15 Å and 6 Gd (2 at 3.65 and 4 at 3.66 Å). Si has 2 Si at 2.46 Å (104° apart) and 7 Gd at 2.98 to 3.15 Å.", "Formation energy: −0.859 eV per atom, from ferromagnetic hcp Gd (space group P6_3/mmc) and Si (space group Fd-3m).", "Magnetism: undecided, since the lowest states are too close to rank with confidence. One has a net moment of 7.6 μB per formula unit, and the results here are for another, which is antiferromagnetic, with no net moment. Spins are opposed in 1/3 of the Gd–Gd pairs at 3.66 Å and in none at 3.86 Å. The moments within atomic spheres, whose radii are about 0.4 of each atom's shortest bond and so grow with it, are Gd ±7.20; Si ±0.04 and 0.00 μB.", "This is the lowest state found from 13 collinear starts. On the structure relaxed from parallel spins, rougher runs with fewer k-points give the states these energies in meV per Gd, by the share of Gd–Gd pairs that are opposed: parallel, 0; this order (half at 3.64 Å, none at 3.68 Å and half at 4.26 Å), +3.1; half at 3.64 Å, half at 3.68 Å and all at 4.26 Å, +6.1; half at 3.64 Å, half at 3.68 Å and none at 4.26 Å, +8.7; all at 3.64 Å, none at 3.68 Å and all at 4.26 Å, +36. With each relaxed and with the full k-points, this state lies 1.7 meV per Gd below parallel spins. The list leaves out further states, from +15.3 up.", "This order strains the crystal by up to 0.6% and shifts atoms by up to 0.02 Å, which is averaged out in the structure above.", "Band gap (r²SCAN+D4): none, so it is a metal. The density of states at the Fermi level, averaged over about 0.1 eV, is 0.46 per eV per atom."]}, "run_times": {"this_calculation": ["r²SCAN+D4 single point, 9 runs (8 atoms, spin-polarised): from 8 s (48 k-points) to 32 s (200 k-points, light settings) on 4 vCPUs (AMD EPYC), summing to 2.4 min.", "r²SCAN+D4 single point, 14 runs (spin-polarised): from 7 s (16 atoms, 90 k-points, light settings) to 33 s (16 atoms, 320 k-points) on 16 vCPUs, summing to 3.9 min.", "r²SCAN+D4 relaxation, 4 runs (spin-polarised): from 9 s (8 atoms, 210 k-points, 5 steps) to 30 s (16 atoms, 120 k-points, 6 steps) on 16 vCPUs, summing to 90 s.", "r²SCAN+D4 single point with band energies (16 atoms, 320 k-points, bands at 187 k-points, spin-polarised): 75 s on 16 vCPUs (Intel Xeon).", "Together these used 1.9 vCPU-hours."]}}